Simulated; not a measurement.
{"step": "CH3CH(CH3)OH* → CH3C(CH3)OH* + H*", "face": "Ir(111)", "about": "Part of a network of reactions for the thermal atomic layer deposition of Ir on itself. The slab was cut from the crystal at rev-vdW-DF2's lattice (a = 3.859 Å), and is 11.1 Å thick, with its lowest 67% of atoms held. In rev-vdW-DF2's tests of this slab with Cl, CO and an adatom, a finer k-mesh than the energies' moved an energy of adsorption by up to 0.02 eV (1.0%), a wider cell (where the site was the same) by 0.05 eV (2.3%), and more held layers by 0.06 eV (2.9%), where the percentages are of those energies' mean size.", "method": "Plane-wave PAW DFT in our DFT code. rev-vdW-DF2 made the structures and vibrations, from starts that learned potentials proposed, and r²SCAN+rVV10, optB88-vdW and RPBE are single points on those structures. optB88-vdW is close kin to rev-vdW-DF2, so their agreement shows little, and RPBE has no dispersion, so it binds large fragments too weakly. A star marks what is adsorbed. Each fragment is alone in its cell on a clean face, where a film that grows is crowded and rough. Energies are electronic, with no zero-point energy unless they say so. The slab is Ir96, with its lowest 64 atoms held, in a cell of 1.03 nm² by 30 Å, with a dipole correction. Its k-mesh is 2×2 shifted for structures and 3×3 shifted for energies, which are extrapolated from a Gaussian smearing of 0.2 eV. Each energy had a search for lower electronic states. rev-vdW-DF2's also tested for a magnet, and the other methods have spin only where it found one. Wavenumbers are with the slab held still, so by the reduced mass the stretch of a bond to one of its atoms is too low, by up to about half where that atom is much the lighter. Reactants and products are each at their lowest found, and apart, from runs that aren't among those timed here. Free molecules and solids were relaxed in rev-vdW-DF2 too, in cells and meshes of their own, and each method has one cutoff for them and the slab. Atoms count as bonded within 1.22 times the sum of their covalent radii plus 0.1 Å, and hollows of different stacking aren't told apart.", "search": "The learned potential PET-MAD began 18 scans and 40 guesses with the bonds half made, and refined the lowest, which it also tried at 24 other places. Another learned potential climbed from 32 copies of the lowest tops. DFT tried 2 of the lowest paths, and a lower one may exist. Moves between sites and conformers are taken to be faster than the step. One calculator jumped between all these structures, which is the likely cause of any warning on its trajectory's energy.", "known_errors": ["Against 15 barriers of small molecules on Ru, Rh, Ir and NiAl, derived from measurements (three are those of functionals that match molecular beams, one of them RPBE), the mean absolute error was 0.41 eV (46% of the mean size) in rev-vdW-DF2, 0.50 (55%) in r²SCAN+rVV10, 0.35 (39%) in optB88-vdW and 0.16 (18%) in RPBE. On average rev-vdW-DF2 put the 7 from the gas 0.56 eV (77%) too low, the 5 splittings on the surface 0.29 eV (31%) too low and the 3 recombinations 0.28 eV (22%) too high. In rev-vdW-DF2, 29 differences between them of over 0.2 eV (0.87 on average) were 58% off, and 86% had the right sign. So rev-vdW-DF2 missed our pass mark (0.2 eV and 25%, with differences under 50% off and 85% right in sign). RPBE met it. Trends between faces are barely tested. No measured case had a halogen, a precursor or a large ligand, or was on Mo or a silicide.", "A random 162 steps were searched again on PET-MAD alone, about three times as hard and from another seed. In rev-vdW-DF2 its top was over 0.1 eV lower (about 14% of a typical barrier) in 24, and that much higher in 11. Only 10 of the lower ones were converged saddles that lead to the products, and those were at most 0.5 eV lower.", "As a test of the program alone, VASP made r²SCAN+rVV10 single points on the same structures for 1099 steps of smaller fragments without spin. Its barriers differed from our DFT code's by a mean 0.004 eV (0.6% of their mean size), and by at most 0.03."], "outcome": "The top is a saddle that was converged on DFT's forces, with a negative curvature along its mode. DFT relaxations from its two sides gave the structures before and after it. Those could stop at 0.05 eV/Å, so either may be a shelf and no true minimum.", "top_above_the_reactants_eV": {"rev-vdW-DF2": 0.8, "r²SCAN+rVV10": 0.85, "optB88-vdW": 0.86, "RPBE": 0.94, "range": "0.14 eV, 16% of their mean size (0.06 eV without RPBE)"}, "top_above_the_free_molecule_eV": {"rev-vdW-DF2": -0.06, "r²SCAN+rVV10": -0.24, "optB88-vdW": -0.05, "RPBE": 0.97, "range": "1.21 eV, 367% of their mean size (0.19 eV without RPBE)", "signs": "differ, but only by RPBE's"}, "reaction_energy_eV": {"rev-vdW-DF2": -0.17, "r²SCAN+rVV10": -0.3, "optB88-vdW": -0.1, "RPBE": 0.25, "range": "0.55 eV, 268% of their mean size (0.20 eV without RPBE)", "signs": "differ, but only by RPBE's"}, "rates": {"about": "By transition-state theory, at kT/h over the highest in free energy of the top and the two sides, with no tunnelling, diffusion or count of equivalent paths. Where two fragments meet, a constant is per site, and is to be multiplied by both coverages. The adsorbate's atoms vibrate harmonically on a rigid slab, with imaginary modes and those under 50 cm⁻¹ raised to that, which understates the entropy of what is loosely bound.", "°C": [200, 300, 400], "forward": {"rev-vdW-DF2_zero_point_change_to_the_top_eV": -0.18, "rev-vdW-DF2_prefactor_over_the_top_at_300_°C_per_s": "1.8e+13", "log10_rate_constant_per_s": {"rev-vdW-DF2": [6.6, 7.8, 8.7], "r²SCAN+rVV10": [6.1, 7.4, 8.4], "optB88-vdW": [5.9, 7.3, 8.3], "RPBE": [5.1, 6.6, 7.7], "range": [1.5, 1.2, 1.0], "range_without_RPBE": [0.7, 0.5, 0.4]}}, "backward": {"rev-vdW-DF2_zero_point_change_to_the_top_eV": -0.05, "rev-vdW-DF2_prefactor_over_the_top_at_300_°C_per_s": "2.3e+14", "log10_rate_constant_per_s": {"rev-vdW-DF2": [4.4, 6.2, 7.5], "r²SCAN+rVV10": [2.5, 4.6, 6.1], "optB88-vdW": [4.5, 6.3, 7.5], "RPBE": [7.4, 8.7, 9.6], "range": [4.9, 4.1, 3.5], "range_without_RPBE": [2.0, 1.7, 1.4]}}, "from_the_gas": {"about": "Of an ideal gas that is trapped at every collision, and then either leaves or takes this step, on 15 sites a nm².", "collisions_per_site_and_s_at_10_Pa": [10000.0, 9500.0, 8700.0], "log10_chance_per_collision": {"rev-vdW-DF2": [-1.6, -1.8, -1.8], "r²SCAN+rVV10": [-0.2, -0.4, -0.6], "optB88-vdW": [-1.7, -1.8, -1.9], "RPBE": [-12.6, -10.8, -9.6], "range": [12.4, 10.4, 9.0], "range_without_RPBE": [1.5, 1.4, 1.3]}}}, "in_rev-vdW-DF2": {"apart": {"CH3CH(CH3)OH*": "O to 1 Ir", "CH3C(CH3)OH*": "C to 1 Ir; O to 1 Ir", "H*": "H to 1 Ir"}, "along_the_path": {"before": {"eV_against_the_top_on_the_structures_mesh": -0.81, "parting_C5–H6_Å": 1.11, "bonded": "O to 1 Ir"}, "top": {"eV_against_the_top_on_the_structures_mesh": 0.0, "parting_C5–H6_Å": 1.86, "bonded": "H to 1 Ir"}, "after": {"eV_against_the_top_on_the_structures_mesh": -0.84, "parting_C5–H6_Å": 2.59, "bonded": "C to 1 Ir; H to 3 Ir; O to 1 Ir"}}, "at_the_top": {"bonds_to_the_slab_Å": {"H6–Ir(s)": [1.62]}, "own_bonds_Å": {"C1–C5": 1.5, "C5–C7": 1.5, "C5–O11": 1.34}, "bader_charge_e": 0.27, "bader_charges_e": {"C1": 0.03, "C5": 0.59, "C7": 0.02, "O11": -1.08}, "work_function_eV": {"clean": 5.75, "with_it": 4.65}, "d_band_centre_of_the_bonded_atoms_when_clean_eV": -2.13, "largest_move_of_a_slab_atom_Å": 0.13, "wavenumbers_cm-1": "616i 42 52 57 90 140 219 229 252 352 385 399 458 575 776 901 967 997 1025 1107 1268 1327 1349 1358 1405 1411 1423 1429 2027 2902 2921 2976 2990 3029 3037 3294", "structure_Å": "C1 0.00 0.00 3.47; H2 -0.86 0.68 3.41; H3 -0.25 -0.94 2.96; H4 0.21 -0.23 4.53; C5 1.24 0.61 2.88; H6 0.10 1.05 1.48; C7 1.59 2.01 3.27; H8 0.76 2.71 3.07; H9 2.48 2.38 2.73; H10 1.81 2.01 4.35; O11 2.24 -0.29 2.86; H12 3.04 0.09 2.42; Ir(s) 0.97 0.88 0.13"}}, "notes": ["No barrier was sought between the gas and its adsorbed state."], "run_times": ["a search for a fragment's poses with the learned potential PET-MAD (108 atoms): 868 s on 16 vCPUs (AMD EPYC).", "a search for a step's saddles with the learned potential PET-MAD (108 atoms): 1,651 s on 16 vCPUs (AMD EPYC).", "rev-vdW-DF2 search for a saddle and its ends in our DFT code, with the learned potential PET-MAD choosing the steps (108 atoms): 1,370 s on 16 vCPUs (AMD EPYC).", "rev-vdW-DF2 relaxation of a slab in our DFT code (96 atoms): 58 s on 16 vCPUs (AMD EPYC).", "rev-vdW-DF2 single point on a slab in our DFT code, with a search for lower electronic states, 3 runs (96 to 108 atoms): 37 to 739 s each on 16 vCPUs (AMD EPYC).", "r²SCAN+rVV10 single point on a slab in our DFT code, with a search for lower electronic states, 2 runs (96 to 108 atoms): 276 to 386 s each on 16 vCPUs (AMD EPYC).", "optB88-vdW single point on a slab in our DFT code, with a search for lower electronic states, 2 runs (96 to 108 atoms): 70 to 165 s each on 16 vCPUs (AMD EPYC).", "RPBE single point on a slab in our DFT code, with a search for lower electronic states, 2 runs (96 to 108 atoms): 52 to 98 s each on 16 vCPUs (AMD EPYC).", "searches for saddles and their ends with a learned potential, and not DFT (108 atoms): 12 s on one shared H100.", "rev-vdW-DF2 force constants of an adsorbate by finite differences in our DFT code, 2 runs (108 atoms): 1,237 to 1,397 s each on 16 vCPUs (AMD EPYC)."]}